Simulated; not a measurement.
{"formula": "Rb3Mg2NpSe6", "space_group": "C2/m", "property": "magnetic ordering temperature, exchange couplings and magnons", "method": {"name": "r²SCAN+rVV10 fit to collinear orders' energies, with a classical Monte Carlo", "program": "The DFT code and UppASD 6.0.2", "known_error": "Our tests had too few crystals with such spins to give its error."}, "notes": ["These values belong to the calculated collinear order, which may well not be the real one, and another order would have others.", "The couplings are from the energies of collinear orders, with the relaxed crystal held. 10 runs were made, in cells of up to 24 atoms. The k-meshes have 30 to 32 points.", "The Curie–Weiss temperature is much rougher than an ordering temperature, and can have the wrong sign where couplings compete.", "With the same couplings, quantum spins S would have mean-field and Curie–Weiss temperatures (S + 1)/S times as large as these classical ones.", "The remaining notes are on the crystal's structure and ground state.", "A partly filled 5f shell has several states in r²SCAN, and a calculation can end in one that is up to 0.1 eV per atom above the lowest, with another gap and another ranking of the magnetic orders.", "The ground state's moments on neptunium are the spins alone, without the orbital moments that spin–orbit coupling brings. The real moments on neptunium, and their order, may be quite different, or they may vanish.", "r²SCAN puts the filled 5f levels of neptunium too high and the empty ones too low, so the real gap may be much wider than r²SCAN's.", "r²SCAN+rVV10 can choose the wrong magnetic order, or give one to a crystal that really has none."], "caution": "Some of these results are doubtful; see the notes after them.", "values": {"neel_temperature_K": null}, "structure": {"cell": {"a": 7.021, "b": 12.165, "c": 8.244, "beta": 106.45}, "sites": [["Rb", "2a", 0, 0, 0], ["Rb", "4g", 0, 0.3309, 0], ["Mg", "4h", 0, 0.1663, 0.5], ["Np", "2d", 0, 0.5, 0.5], ["Se", "4i", 0.2329, 0, 0.6918], ["Se", "8j", 0.2293, 0.3344, 0.6905]], "relaxed_in": "r²SCAN+rVV10", "starting_structure": "a calculated one from the Alexandria database"}, "ground_state": {"method": "r²SCAN+rVV10", "program": "dft", "energy_above_hull_meV_per_atom": 58, "magnetic_order": "antiferromagnetic"}, "notes_on_the_results": {"notes": ["The fit is too poor for any of the figures below to be given as a value. Such a misfit comes from couplings of more than two spins, from orbitals that are filled differently in different orders, or from longer couplings than could be fitted.", "They are fitted to E = −Σ J e·e over pairs of unit vectors, so a positive J favours parallel spins. There are 4 couplings, out to 9.2 Å, which take in those of longer bonds. Of the couplings, 2 are too small to tell from none, and taken as none. The fit misses the energies by 2.2 meV per spin, where those energies span 14 meV per spin. The spins are Np 2.0 μB, as their shares of the net moment when all are parallel. Spin–orbit coupling is left out, and the functional describes the f moments of Np badly, so what follows may be far from the truth.", "The chief couplings in meV, each with the first atom's number of such neighbours and how their spins lie: Np–Np −4.03 (2 at 7.02 Å, parallel), −2.10 (4 at 7.02 Å, opposed).", "All of one atom's couplings add up to: Np +0.35 meV. In such a sum each counts as positive where it favours this order. In the model, parallel spins lie 8.4 meV per spin above this order, with the structure held.", "Cooled in UppASD, the model ends in a spiral or canted state, 4.4 meV per spin below this order. That gain is 96.1% of the cooled state's energy. In that state the Np–Np pairs at 7.02 Å that are parallel in this order have a mean cosine of −0.87, and the Np–Np pairs at 7.02 Å that are opposed in this order have a mean cosine of −0.26. The gain is under twice what the fit misses its own energies by, so it doesn't show which state is really lower.", "In a classical Monte Carlo (UppASD) the cooled state orders at 8.7 K, against 35 K in mean field. That state isn't the collinear order that was calculated. In one direction its order has next to no stiffness, since its layers or chains are hardly coupled or since couplings cancel, and a lone layer or chain of such spins never quite orders. So the Monte Carlo's figure is only an estimate: the temperature at which the order spreads across the finite sample that was simulated, or across one of its layers. Whether and where the real crystal orders would depend on its anisotropy and on quantum fluctuations, which are left out. The Curie–Weiss temperature is −64 K for these classical spins."]}, "run_times": {"this_property": ["r²SCAN+rVV10 single point, 10 runs (24 atoms, spin-polarised): from 78 s to 4.2 min (both of those: 32 k-points) on 16 vCPUs (Intel Xeon), summing to 26 min.", "UppASD, classical Heisenberg Monte Carlo temperature scan with the model's ground state (2 spins and 6 couplings per cell, supercells of some thousands of spins): 47 s on 16 vCPUs (AMD EPYC).", "Together these used 7.1 vCPU-hours."]}}